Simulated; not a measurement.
{"formula": "K2(HCO3)F·H2O", "space_group": "P2_1/m", "property": "relaxed structure and formation energy", "method": {"name": "r²SCAN", "program": "dft", "known_error": "On oxides and halides in our tests, it missed measured formation enthalpies by 0.07 eV per atom and volumes by 1% on average. Its competing phases and elements may have used one too. Put on one zero, their energies agreed within 0.13 meV per atom in nine of ten, but about one magnetic run in fifty ended in another state."}, "notes": ["The hull is built from a list of measured and predicted phases of these elements, in the same method. Most of those were relaxed by a learned potential and then loosely by DFT, which in a few left the potential's cell as it was.", "The formation energy leaves out zero-point energy, which matters with so much hydrogen.", "A label such as H1 counts that element's sites, in the structure's order.", "The formation energy is relative to bcc K, H₂ molecules, graphite, O₂ molecules and F₂ molecules.", "Our list of phases has no other structure of this formula, so none was compared.", "The gap in r²SCAN is typically 20 to 30% too narrow, by our tests."], "structure": {"cell": {"a": 5.431, "b": 7.152, "c": 7.443, "beta": 105.36}, "sites": [["K", "4f", 0.2048, 0.0033, 0.2657], ["H", "2e", 0.2881, 0.25, 0.8562], ["H", "2e", 0.291, 0.25, 0.6465], ["H", "2e", 0.6881, 0.25, 0.3901], ["C", "2e", 0.6902, 0.25, 0.1292], ["O", "2e", 0.1764, 0.25, 0.7279], ["O", "2e", 0.4503, 0.25, 0.0876], ["O", "2e", 0.8166, 0.25, 0.3141], ["O", "2e", 0.8313, 0.25, 0.0203], ["F", "2e", 0.5022, 0.25, 0.5103]], "relaxed_in": "r²SCAN", "before_relaxation": {"source": "a measured one from the Crystallography Open Database", "space_group": "P2_1/m", "cell": {"a": 5.423, "b": 7.157, "c": 7.454, "beta": 105.12}, "sites": [["K", "4f", 0.2076, 0.003, 0.2647], ["H", "2e", 0.265, 0.25, 0.836], ["H", "2e", 0.28, 0.25, 0.663], ["H", "2e", 0.708, 0.25, 0.368], ["C", "2e", 0.6926, 0.25, 0.1289], ["O", "2e", 0.1731, 0.25, 0.7263], ["O", "2e", 0.4539, 0.25, 0.0871], ["O", "2e", 0.8172, 0.25, 0.3112], ["O", "2e", 0.8344, 0.25, 0.021], ["F", "2e", 0.5034, 0.25, 0.5096]]}}, "values": {"formation_energy_eV_per_atom": -1.714, "energy_above_hull_meV_per_atom": 0, "cohesive_energy_eV_per_atom": 4.31, "band_gap_eV": 5.58, "gap_is_direct": true, "least_direct_gap_eV": 5.58, "density_g_per_cm3": 2.1, "volume_Å3_per_atom": 12.67, "magnetic_order": "none", "dimensions_of_bonding": 3, "is_polar": false, "nearest_neighbours_Å": {"H–O": 0.98, "C–O": 1.25, "H–F": 1.52, "K–F": 2.68}, "neighbours": {"K": "2 F at 2.68 and 2.73 Å and 5 O at 2.75 to 2.93 Å", "H1": "1 O at 0.99 Å, facing 1 O at 1.71 Å (O–H···O 173°)", "H2 and H3": "1 O at 0.98 to 1.01 Å, facing 1 F at 1.52 to 1.72 Å (O–H···F 178°)", "C": "3 O (1 at 1.25, 1 at 1.26 and 1 at 1.37 Å)", "O1": "2 H at 0.98 and 0.99 Å (106° apart) and 2 K at 2.76 Å (K–O–K 82°)", "O2": "1 C at 1.26 Å and 2 K at 2.75 Å", "O3": "1 H at 1.01 Å, 1 C at 1.37 Å and 2 K at 2.84 Å", "O4": "1 C at 1.25 Å and 4 K (2 at 2.76 and 2 at 2.93 Å)", "F": "1 H at 1.52 Å (bonded to another atom) and 4 K (2 at 2.68 and 2 at 2.73 Å)"}, "shortest_distances_of_other_pairs_Å": {"K–C": 3.23, "K–K": 3.53}, "lowest_mixture_of_other_formulas": [{"formula": "KHCO3", "space_group": "P-1", "share_of_atoms": 0.545, "formation_energy_eV_per_atom": -1.629, "structure_is_from": "the Materials Project"}, {"formula": "KF·2H2O", "space_group": "Pmc2_1", "share_of_atoms": 0.364, "formation_energy_eV_per_atom": -1.526, "structure_is_from": "the Materials Project"}, {"formula": "KF", "space_group": "Fm-3m", "share_of_atoms": 0.091, "formation_energy_eV_per_atom": -2.929, "structure_is_from": "the Materials Project"}], "energy_above_that_mixture_meV_per_atom": -4}, "measured": ["Measured at 173 K: a = 5.423 Å, b = 7.157 Å, c = 7.454 Å and β = 105.12° (Kahlenberg and Schwaier, Acta Crystallographica E, 2013; COD 2237730). The relaxed volume is 0.2% smaller. In the measured cell, the relaxed fractional coordinates put every atom but H within 0.03 Å of its measured place, and every H within 0.22 Å. A measured place of H is often rough, above all where it was found with X-rays, which hardly see H and put it too near the atom that it is bonded to.", "Measured: volume 12.69 Å³/atom (173 K, diffraction)."], "notes_on_the_results": {"notes": ["DFT reaches this structure both by itself and after a learned potential has taken the relaxation's first steps. No distortion of lower symmetry was looked for, except any that an order of spins or orbitals brings, so the crystal may be unstable against one.", "The relaxed crystal is itself among the listed phases, one from the Materials Project, and the Materials Project or the COD lists a sample in its space group.", "No moments survive from a start with parallel spins.", "The band gap is direct, at Γ. The valence bands are as high at a point near k = (0.08, 0, −0.25), to within 0.01 eV. Here k is in the reciprocal axes of the conventional cell."]}, "run_times": {"relaxation_and_ground_state": ["The learned potential PET-MAD, first guess at the structure, which DFT may not use (22 atoms): 11 s on 4 vCPUs (Intel Xeon).", "r²SCAN single point, 2 runs (22 atoms, 36 k-points, spin-polarised): 15 to 24 s each on 4 vCPUs (AMD EPYC).", "r²SCAN single point (22 atoms, 144 k-points): 10 s on 16 vCPUs (AMD EPYC).", "r²SCAN relaxation, 2 runs (22 atoms): 6 s (24 k-points, 11 steps) and 8 s (36 k-points, 6 steps) on 16 vCPUs (AMD EPYC).", "r²SCAN single point with band energies (22 atoms, 36 k-points, bands at 88 k-points): 9 s on 16 vCPUs (AMD EPYC).", "r²SCAN single point with band energies (22 atoms, 36 k-points, bands at 20 k-points): 12 s on 4 vCPUs (AMD EPYC).", "Together these used 13 vCPU-minutes."]}}